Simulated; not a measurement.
{"formula": "Sr4Ti3O10", "space_group": "I4/mmm", "property": "infrared spectrum", "method": {"name": "r²SCAN, from the harmonic vibrations at Γ and the Born charges", "program": "dft", "known_error": "In our tests of r²SCAN on 200 measured infrared and Raman lines of 41 crystals, half of the frequencies were within 1.6% and nine in ten within 7%, soft ones worst, but no intensity was compared with a measurement."}, "notes": ["By symmetry, the optical modes are 6A1g + B1g + 7Eg, seen in Raman spectra alone; 7A2u + 9Eu, seen in infrared spectra alone; and 2B2u, seen in neither.", "The lines are at their harmonic, transverse frequencies. Stability away from Γ wasn't calculated. Only some are described one by one, mostly the strongest. Intensities are areas, averaged over directions and for a mole of the formula as it's written. A relative one has the largest as 100, and is null where symmetry forbids the line. Brackets give the direction of the field that is absorbed. Only the main shares of the kinetic energy are given. A line with no motion named may still stretch bonds.", "The remaining notes are on the crystal's structure and ground state.", "The gap in r²SCAN is typically 20 to 30% too narrow, by our tests."], "caution": "Some of these results are doubtful; see the notes after them.", "structure": {"cell": {"a": 3.905, "c": 28.146}, "sites": [["Sr", "4e", 0, 0, 0.2976], ["Sr", "4e", 0, 0, 0.4315], ["Ti", "2a", 0, 0, 0], ["Ti", "4e", 0, 0, 0.1401], ["O", "4c", 0, 0.5, 0], ["O", "4e", 0, 0, 0.0694], ["O", "4e", 0, 0, 0.2093], ["O", "8g", 0, 0.5, 0.1389]], "relaxed_in": "r²SCAN", "starting_structure": "a calculated one from the Materials Project"}, "values": {"infrared_active_lines": 16, "strongest_line_cm-1": 51, "its_intensity_km_per_mol": 10158, "total_intensity_km_per_mol": 30090, "highest_polar_longitudinal_frequency_cm-1": 750, "lines": [{"frequency_cm-1": 51, "symmetry": "Eu (⊥ c)", "relative_intensity": 100, "raman_active": false, "kinetic_energy": "O 40%, Ti 32%, Sr 28%", "motion": "stretches Ti–O"}, {"frequency_cm-1": 91, "symmetry": "Eu (⊥ c)", "relative_intensity": 62, "raman_active": false, "kinetic_energy": "Sr 48%, O 33%, Ti 18%"}, {"frequency_cm-1": 141, "symmetry": "Eu (⊥ c)", "relative_intensity": 3, "raman_active": false, "kinetic_energy": "Ti 60%, Sr 25%", "motion": "stretches Ti–O"}, {"frequency_cm-1": 171, "symmetry": "Eu (⊥ c)", "relative_intensity": 10, "raman_active": false, "kinetic_energy": "Ti 59%, Sr 34%"}, {"frequency_cm-1": 176, "symmetry": "A2u (∥ c)", "relative_intensity": 14, "raman_active": false, "kinetic_energy": "Sr 43%, O 43%"}, {"frequency_cm-1": 251, "symmetry": "A2u (∥ c)", "relative_intensity": 30, "raman_active": false, "kinetic_energy": "Ti 51%, O 47%"}, {"frequency_cm-1": 283, "symmetry": "A2u (∥ c)", "relative_intensity": 33, "raman_active": false, "kinetic_energy": "Ti 57%, O 34%", "motion": "stretches Ti–O"}, {"frequency_cm-1": 505, "symmetry": "A2u (∥ c)", "relative_intensity": 7, "raman_active": false, "kinetic_energy": "O 97%"}, {"frequency_cm-1": 539, "symmetry": "Eu (⊥ c)", "relative_intensity": 30, "raman_active": false, "kinetic_energy": "O 100%", "motion": "stretches Ti–O"}, {"frequency_cm-1": 737, "symmetry": "A1g", "relative_intensity": null, "raman_active": true, "kinetic_energy": "O 92%", "motion": "stretches Ti–O"}], "all_absorbing_lines_cm-1": [51, 91, 141, 145, 171, 174, 176, 239, 251, 275, 283, 505, 517, 522, 539, 703], "their_relative_intensities": [100, 62, 3, 0, 10, 2, 14, 1, 30, 0, 33, 7, 0, 1, 30, 2]}, "ground_state": {"method": "r²SCAN", "program": "dft", "energy_above_hull_meV_per_atom": 0, "magnetic_order": "none"}, "notes_on_the_results": {"notes": ["The Born charges, as means over directions and each element's atoms, are 2.50 for Sr, 6.69 for Ti and −3.01 for O.", "The polar mode at 51 cm⁻¹ is so soft that a small error in the forces would move it far."]}, "run_times": {"this_property": ["r²SCAN DFPT Γ-point phonons, permittivity and Born charges with their ground state (17 atoms, 81 k-points, 200-point k-mesh for the field's response in a reduced basis): 6.1 min on 16 vCPUs (AMD EPYC)."]}}